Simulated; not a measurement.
{"material": "amorphous Y₂O₃ on Si", "family": "amorphous oxides melted in DFT on cubic channels", "design": {"channel": "Si", "host": "Y", "guest": null, "share": 0.4, "nitrogen": 0}, "what": "one periodic stack of partly crystallised Y₂O₃ and Si(001), with two interfaces", "formula": "Y44O82Si88", "method": "A stack is periodic, with two abrupt interfaces on Si(001), and has no native oxide, interlayer, hydrogen or fixed charge. The insulator has just enough extra anions to take the electrons of the faces' cut bonds. The insulator was first melted and quenched between the faces by the learned potential PET-MAD. It was melted again by Langevin dynamics in r²SCAN (420 eV, Γ point, steps of 3 fs, every mass set to 25 u), for 3.6 ps at 4500 K, and cooled over 8.1 ps. The channel was held as the potential had left it, and its outer three planes were freed below 1100 K. Then r²SCAN relaxed it for up to about eight steps at one k-point, with the channel's inner planes held, and lined up the two sides by the potentials at their atoms. The insulator's edges are medians over 6 cells of the glass alone, which PET-MAD quenched and r²SCAN relaxed. They are from PBE0 with 1/ε∞ of exact exchange, in one snapshot of PET-MAD's zero-point and 300 K vibrations. The channel's edges are HSE06's at r²SCAN's lattice, with the valence edge raised as spin–orbit coupling raises r²SCAN's. The code is our DFT code, but for the channel's lattice and spin–orbit shift and the glass's ε∞, which are VASP's.", "check_against_measurements": {"summary": "This method failed its check, on eight pairs whose measured values were already known, all by internal photoemission in one group. The insulator's conduction edge over the channel's valence edge was 0.46 eV off about its mean miss (root mean square), where 0.35 was asked. The same stacks gave about 0.6 without the DFT melt, and one value for every pair would give 0.22. The edge lay 0.4 eV too low on silicon, on average, with ZrO₂'s 0.9 eV too low, and 0.4 eV too high on Ge and GaAs. Barriers for holes weren't scored. The channel's gap, which the barrier for electrons subtracts, is unchecked, as are the density, the permittivity and the bonds.", "properties": {}}, "caveats": ["The channel's faces keep much of the shape that the potential gave them. In trials, about three quarters of silicon's bonds to the insulator outlasted the DFT melt, and a third of Ge's and GaAs's. A silica-rich glass may melt only in part, as half or more of a silica layer's bonds outlasted it too.", "A stack has a gap if r²SCAN gives it over 0.3 eV at its one k-point. The others are averaged in, and the mean is unsound if they are the majority.", "By our own rule, a cell is partly crystallised if its cations' strongest Bragg peak is over half a perfect crystal's. Glassy ones have 0.15 to 0.4 of it, and some lie between.", "The hybrid's gaps of these glasses can miss those of real films by about 2 eV either way. Silica's is 9.9 eV against a measured 8.9 (Afanas'ev and Stesmans, 2000)."], "caution": "Some of these results are doubtful; see the notes after them.", "against_photoemission": "In this design's mean, the insulator's conduction edge over the channel's valence edge is 0.25 eV below the median of 2 series of measurements (whose values span 0.4 eV), and the barrier for holes is within 0.1 eV of the median of 2 series of measurements (whose values span 0.8 eV). Without the DFT melt, the insulator's conduction edge over the channel's valence edge is 0.16 eV below the median of 2 series of measurements (whose values span 0.4 eV), and the barrier for holes is 0.18 eV below the median of 2 series of measurements (whose values span 0.8 eV).", "this_stack": {"electron_barrier_ev": 1.521, "hole_barrier_ev": 2.825, "r2scan_gap_at_one_k_point_ev": 1.357}, "mean_of_all_stacks": {"electron_barrier_ev": 1.547, "hole_barrier_ev": 2.798, "percent_with_a_gap": 100.0}, "partly_crystallised": true, "strongest_bragg_peak_of_the_cations": 0.663, "mean_atom_of_the_channel_faces": {"bonds_to_insulator_anions": 2.0, "bonds_to_insulator_cations": 0.0, "bonds_along_the_face": 0.0, "share_with_under_four_bonds": 0.062}, "largest_force_left_ev_angstrom": 0.097, "without_the_dft_melt": {"electron_barrier_ev": 1.642, "hole_barrier_ev": 2.703}, "share_of_face_bonds_that_outlasted_the_dft_melt": 0.72, "share_of_insulator_bonds_that_outlasted_it": 0.17, "oxygen_oxygen_bonds": 0, "structure_from_learned_potential": {"lattice_angstrom": [[10.88, 0.0, 0.0], [0.0, 10.88, 0.0], [0.0, 0.0, 30.851]], "sites_fractional": [["Si", 0.9803, 0.9877, 0.4412], ["Si", 0.2714, 0.2774, 0.4397], ["Si", 0.0159, 0.5257, 0.4411], ["Si", 0.2326, 0.7267, 0.4454], ["Si", 0.5204, 0.0171, 0.443], ["Si", 0.7289, 0.225, 0.4405], ["Si", 0.4793, 0.4862, 0.4412], ["Si", 0.7767, 0.7748, 0.4377], ["Si", 0.1238, 0.3802, 0.3968], ["Si", 0.3755, 0.1247, 0.3993], ["Si", 0.1279, 0.875, 0.4008], ["Si", 0.3718, 0.626, 0.3975], ["Si", 0.625, 0.3763, 0.3989], ["Si", 0.8735, 0.1248, 0.3956], ["Si", 0.627, 0.8792, 0.3966], ["Si", 0.8799, 0.63, 0.3952], ["Si", 0.0001, 0.2519, 0.353], ["Si", 0.2506, 0.9994, 0.3549], ["Si", 0.0055, 0.7549, 0.3526], ["Si", 0.2499, 0.5027, 0.3521], ["Si", 0.5008, 0.2501, 0.3537], ["Si", 0.7499, 0.0005, 0.3513], ["Si", 0.4994, 0.7511, 0.3539], ["Si", 0.751, 0.4998, 0.3539], ["Si", 0.125, 0.125, 0.3086], ["Si", 0.375, 0.375, 0.3086], ["Si", 0.125, 0.625, 0.3086], ["Si", 0.375, 0.875, 0.3086], ["Si", 0.625, 0.125, 0.3086], ["Si", 0.875, 0.375, 0.3086], ["Si", 0.625, 0.625, 0.3086], ["Si", 0.875, 0.875, 0.3086], ["Si", 0.0, 0.0, 0.2645], ["Si", 0.25, 0.25, 0.2645], ["Si", 0.0, 0.5, 0.2645], ["Si", 0.25, 0.75, 0.2645], ["Si", 0.5, 0.0, 0.2645], ["Si", 0.75, 0.25, 0.2645], ["Si", 0.5, 0.5, 0.2645], ["Si", 0.75, 0.75, 0.2645], ["Si", 0.125, 0.375, 0.2204], ["Si", 0.375, 0.125, 0.2204], ["Si", 0.125, 0.875, 0.2204], ["Si", 0.375, 0.625, 0.2204], ["Si", 0.625, 0.375, 0.2204], ["Si", 0.875, 0.125, 0.2204], ["Si", 0.625, 0.875, 0.2204], ["Si", 0.875, 0.625, 0.2204], ["Si", 0.0, 0.25, 0.1763], ["Si", 0.25, 0.0, 0.1763], ["Si", 0.0, 0.75, 0.1763], ["Si", 0.25, 0.5, 0.1763], ["Si", 0.5, 0.25, 0.1763], ["Si", 0.75, 0.0, 0.1763], ["Si", 0.5, 0.75, 0.1763], ["Si", 0.75, 0.5, 0.1763], ["Si", 0.125, 0.125, 0.1322], ["Si", 0.375, 0.375, 0.1322], ["Si", 0.125, 0.625, 0.1322], ["Si", 0.375, 0.875, 0.1322], ["Si", 0.625, 0.125, 0.1322], ["Si", 0.875, 0.375, 0.1322], ["Si", 0.625, 0.625, 0.1322], ["Si", 0.875, 0.875, 0.1322], ["Si", 0.0033, 0.9978, 0.0877], ["Si", 0.2568, 0.2403, 0.0876], ["Si", 0.0037, 0.4989, 0.088], ["Si", 0.2519, 0.7446, 0.0863], ["Si", 0.5025, 0.0001, 0.0858], ["Si", 0.7468, 0.2508, 0.0872], ["Si", 0.4984, 0.5061, 0.0864], ["Si", 0.7476, 0.7488, 0.0872], ["Si", 0.1293, 0.3652, 0.0462], ["Si", 0.384, 0.1245, 0.0381], ["Si", 0.1297, 0.8724, 0.0426], ["Si", 0.3745, 0.6242, 0.0376], ["Si", 0.6264, 0.385, 0.0426], ["Si", 0.8713, 0.1173, 0.0448], ["Si", 0.6208, 0.8683, 0.0406], ["Si", 0.8798, 0.6275, 0.0441], ["Si", 0.9798, 0.2624, 0.0039], ["Si", 0.2663, 0.9789, 0.9965], ["Si", 0.9864, 0.7655, 0.9987], ["Si", 0.268, 0.4627, 0.9994], ["Si", 0.4952, 0.2787, 0.9952], ["Si", 0.7687, 0.973, 0.999], ["Si", 0.4779, 0.7732, 0.991], ["Si", 0.7777, 0.4869, 0.9991], ["O", 0.3933, 0.652, 0.8032], ["Y", 0.3685, 0.4434, 0.6418], ["O", 0.0102, 0.219, 0.954], ["O", 0.6827, 0.7131, 0.8555], ["O", 0.0194, 0.4049, 0.8874], ["Y", 0.2013, 0.7679, 0.808], ["O", 0.5202, 0.3183, 0.6641], ["Y", 0.8481, 0.34, 0.9145], ["O", 0.6611, 0.7169, 0.5648], ["O", 0.7755, 0.4149, 0.696], ["Y", 0.7981, 0.5804, 0.5323], ["O", 0.7771, 0.3986, 0.8492], ["O", 0.4796, 0.9244, 0.8736], ["O", 0.2853, 0.5945, 0.6763], ["Y", 0.5795, 0.3577, 0.7311], ["Y", 0.1503, 0.087, 0.6373], ["Y", 0.6481, 0.5339, 0.8193], ["O", 0.5143, 0.5149, 0.8716], ["O", 0.2226, 0.0683, 0.5713], ["Y", 0.2396, 0.262, 0.7171], ["O", 0.3429, 0.1752, 0.8824], ["O", 0.4842, 0.0359, 0.7521], ["Y", 0.6907, 0.4353, 0.6295], ["Y", 0.3299, 0.448, 0.8077], ["O", 0.739, 0.9965, 0.8108], ["O", 0.2042, 0.2432, 0.485], ["Y", 0.8258, 0.7014, 0.9105], ["Y", 0.323, 0.9509, 0.7194], ["Y", 0.4732, 0.7136, 0.8772], ["O", 0.4608, 0.225, 0.5668], ["Y", 0.9946, 0.9147, 0.5499], ["O", 0.1852, 0.4868, 0.9575], ["Y", 0.6594, 0.8896, 0.5303], ["O", 0.5265, 0.9581, 0.5798], ["Y", 0.9219, 0.6971, 0.6237], ["O", 0.7963, 0.826, 0.7431], ["O", 0.9805, 0.6898, 0.6951], ["O", 0.6217, 0.1262, 0.459], ["O", 0.7375, 0.6877, 0.6542], ["O", 0.5235, 0.5497, 0.4845], ["O", 0.8365, 0.593, 0.7879], ["O", 0.2567, 0.7541, 0.8798], ["O", 0.3984, 0.7487, 0.585], ["O", 0.7916, 0.2642, 0.4865], ["O", 0.9537, 0.9085, 0.6197], ["O", 0.3728, 0.3636, 0.9798], ["Y", 0.4293, 0.1238, 0.812], ["Y", 0.9641, 0.4702, 0.8206], ["Y", 0.8171, 0.0605, 0.629], ["O", 0.7312, 0.0254, 0.9525], ["Y", 0.9989, 0.2627, 0.4968], ["O", 0.2629, 0.2376, 0.7878], ["Y", 0.2887, 0.9752, 0.8893], ["O", 0.8837, 0.8745, 0.9833], ["Y", 0.3438, 0.9134, 0.5453], ["O", 0.14, 0.5519, 0.7915], ["O", 0.7123, 0.208, 0.7481], ["O", 0.0177, 0.0488, 0.4875], ["O", 0.6989, 0.2217, 0.6075], ["O", 0.2246, 0.2986, 0.6293], ["O", 0.4855, 0.9495, 0.4882], ["O", 0.4321, 0.8066, 0.6825], ["Y", 0.174, 0.2748, 0.9065], ["Y", 0.5745, 0.7915, 0.6301], ["O", 0.8532, 0.8881, 0.8856], ["O", 0.3115, 0.4837, 0.5641], ["Y", 0.2686, 0.274, 0.5559], ["O", 0.9525, 0.4721, 0.485], ["O", 0.3708, 0.8785, 0.978], ["O", 0.0279, 0.8883, 0.789], ["O", 0.5699, 0.261, 0.9505], ["Y", 0.1522, 0.6334, 0.5451], ["O", 0.5374, 0.7281, 0.9463], ["Y", 0.1272, 0.5738, 0.7197], ["O", 0.6558, 0.4411, 0.5539], ["Y", 0.9043, 0.2501, 0.7166], ["O", 0.9705, 0.201, 0.6424], ["O", 0.7659, 0.5264, 0.9481], ["O", 0.8355, 0.1578, 0.8855], ["Y", 0.8444, 0.8128, 0.8136], ["O", 0.3595, 0.4311, 0.7298], ["O", 0.8667, 0.049, 0.7024], ["Y", 0.6857, 0.0006, 0.7355], ["O", 0.8764, 0.8823, 0.4534], ["O", 0.7274, 0.7259, 0.4834], ["O", 0.2781, 0.765, 0.4933], ["O", 0.9514, 0.7146, 0.5465], ["O", 0.1217, 0.0921, 0.7273], ["O", 0.967, 0.6502, 0.8635], ["Y", 0.4865, 0.3234, 0.8898], ["O", 0.5261, 0.5541, 0.6249], ["Y", 0.1344, 0.595, 0.9026], ["Y", 0.7642, 0.2059, 0.8183], ["O", 0.641, 0.9904, 0.66], ["O", 0.8052, 0.0047, 0.5539], ["O", 0.3344, 0.1094, 0.6732], ["O", 0.9546, 0.2602, 0.7886], ["O", 0.0607, 0.3156, 0.5566], ["O", 0.589, 0.1713, 0.8559], ["O", 0.016, 0.7054, 0.9515], ["O", 0.5998, 0.5617, 0.7452], ["Y", 0.7836, 0.6292, 0.7201], ["O", 0.8679, 0.505, 0.5993], ["O", 0.0734, 0.3836, 0.7017], ["O", 0.1255, 0.62, 0.4596], ["O", 0.2701, 0.4244, 0.874], ["O", 0.8733, 0.3673, 0.9912], ["O", 0.236, 0.7622, 0.74], ["Y", 0.5076, 0.1287, 0.6311], ["O", 0.1938, 0.0237, 0.9532], ["O", 0.5146, 0.3497, 0.8015], ["O", 0.3808, 0.3742, 0.4526], ["O", 0.1003, 0.0936, 0.8739], ["O", 0.1697, 0.8187, 0.5694], ["O", 0.1701, 0.9075, 0.6692], ["Y", 0.0326, 0.388, 0.6222], ["Y", 0.9573, 0.0322, 0.919], ["Y", 0.1044, 0.0974, 0.8008], ["O", 0.1071, 0.5977, 0.6137], ["Y", 0.9969, 0.8984, 0.7162], ["O", 0.2709, 0.9721, 0.8128], ["Y", 0.4177, 0.6488, 0.7306], ["Y", 0.4911, 0.5814, 0.5541], ["Y", 0.6657, 0.0001, 0.8832], ["Y", 0.644, 0.2473, 0.5421], ["Y", 0.2515, 0.7535, 0.6359]]}, "structure_after_r2scan_melt": {"lattice_angstrom": [[10.88, 0.0, 0.0], [0.0, 10.88, 0.0], [0.0, 0.0, 30.851]], "sites_fractional": [["Si", 0.959, 0.9981, 0.4576], ["Si", 0.2702, 0.2647, 0.4431], ["Si", 0.009, 0.5177, 0.4413], ["Si", 0.2319, 0.7121, 0.4411], ["Si", 0.528, 0.0082, 0.4392], ["Si", 0.7334, 0.2209, 0.4455], ["Si", 0.4863, 0.4806, 0.4432], ["Si", 0.768, 0.7744, 0.4388], ["Si", 0.1216, 0.3698, 0.4009], ["Si", 0.3793, 0.1236, 0.3994], ["Si", 0.1413, 0.8671, 0.3983], ["Si", 0.3804, 0.6143, 0.3973], ["Si", 0.6336, 0.3714, 0.401], ["Si", 0.8741, 0.1193, 0.4003], ["Si", 0.6307, 0.8756, 0.3927], ["Si", 0.877, 0.631, 0.397], ["Si", 0.9974, 0.2461, 0.3552], ["Si", 0.2562, 0.0002, 0.3532], ["Si", 0.0032, 0.7559, 0.3534], ["Si", 0.2451, 0.4925, 0.3538], ["Si", 0.5009, 0.2518, 0.3538], ["Si", 0.7532, 0.0028, 0.351], ["Si", 0.4955, 0.7476, 0.3528], ["Si", 0.7525, 0.5001, 0.3549], ["Si", 0.125, 0.125, 0.3086], ["Si", 0.375, 0.375, 0.3086], ["Si", 0.125, 0.625, 0.3086], ["Si", 0.375, 0.875, 0.3086], ["Si", 0.625, 0.125, 0.3086], ["Si", 0.875, 0.375, 0.3086], ["Si", 0.625, 0.625, 0.3086], ["Si", 0.875, 0.875, 0.3086], ["Si", 0.0, 0.0, 0.2645], ["Si", 0.25, 0.25, 0.2645], ["Si", 0.0, 0.5, 0.2645], ["Si", 0.25, 0.75, 0.2645], ["Si", 0.5, 0.0, 0.2645], ["Si", 0.75, 0.25, 0.2645], ["Si", 0.5, 0.5, 0.2645], ["Si", 0.75, 0.75, 0.2645], ["Si", 0.125, 0.375, 0.2204], ["Si", 0.375, 0.125, 0.2204], ["Si", 0.125, 0.875, 0.2204], ["Si", 0.375, 0.625, 0.2204], ["Si", 0.625, 0.375, 0.2204], ["Si", 0.875, 0.125, 0.2204], ["Si", 0.625, 0.875, 0.2204], ["Si", 0.875, 0.625, 0.2204], ["Si", 0.0, 0.25, 0.1763], ["Si", 0.25, 0.0, 0.1763], ["Si", 0.0, 0.75, 0.1763], ["Si", 0.25, 0.5, 0.1763], ["Si", 0.5, 0.25, 0.1763], ["Si", 0.75, 0.0, 0.1763], ["Si", 0.5, 0.75, 0.1763], ["Si", 0.75, 0.5, 0.1763], ["Si", 0.125, 0.125, 0.1322], ["Si", 0.375, 0.375, 0.1322], ["Si", 0.125, 0.625, 0.1322], ["Si", 0.375, 0.875, 0.1322], ["Si", 0.625, 0.125, 0.1322], ["Si", 0.875, 0.375, 0.1322], ["Si", 0.625, 0.625, 0.1322], ["Si", 0.875, 0.875, 0.1322], ["Si", 0.9969, 0.0035, 0.0879], ["Si", 0.2452, 0.2515, 0.0855], ["Si", 0.0031, 0.4983, 0.0857], ["Si", 0.2432, 0.7555, 0.0858], ["Si", 0.5016, 0.0033, 0.0887], ["Si", 0.7473, 0.2489, 0.0894], ["Si", 0.4979, 0.5062, 0.0878], ["Si", 0.7475, 0.7497, 0.0879], ["Si", 0.1199, 0.3736, 0.0359], ["Si", 0.3786, 0.1328, 0.0438], ["Si", 0.1233, 0.8848, 0.0404], ["Si", 0.3737, 0.6305, 0.0425], ["Si", 0.6264, 0.3815, 0.0465], ["Si", 0.8625, 0.1209, 0.044], ["Si", 0.6238, 0.8766, 0.0449], ["Si", 0.8808, 0.6308, 0.0428], ["Si", 0.9526, 0.2646, 0.9989], ["Si", 0.268, 0.9992, 0.9971], ["Si", 0.9952, 0.7633, 0.9957], ["Si", 0.2797, 0.4853, 0.9945], ["Si", 0.4922, 0.2775, 0.0022], ["Si", 0.7696, 0.9671, 0.9981], ["Si", 0.4728, 0.7867, 0.9997], ["Si", 0.7612, 0.4913, 0.0012], ["O", 0.3512, 0.7934, 0.66], ["Y", 0.3533, 0.6416, 0.6135], ["O", 0.291, 0.1216, 0.7831], ["O", 0.4387, 0.5241, 0.8434], ["O", 0.2076, 0.8294, 0.7793], ["Y", 0.3817, 0.7091, 0.8178], ["O", 0.9425, 0.1133, 0.6272], ["Y", 0.0758, 0.163, 0.8979], ["O", 0.9799, 0.733, 0.5417], ["O", 0.8721, 0.1695, 0.8656], ["Y", 0.7117, 0.4296, 0.5276], ["O", 0.9327, 0.3801, 0.7504], ["O", 0.9248, 0.6841, 0.8649], ["O", 0.6202, 0.7763, 0.5648], ["Y", 0.631, 0.2025, 0.7217], ["Y", 0.1721, 0.4059, 0.6214], ["Y", 0.5854, 0.3843, 0.8219], ["O", 0.0639, 0.8407, 0.6776], ["O", 0.9836, 0.0552, 0.504], ["Y", 0.3286, 0.1614, 0.713], ["O", 0.926, 0.1334, 0.7761], ["O", 0.2851, 0.3638, 0.7427], ["Y", 0.2266, 0.7428, 0.7115], ["Y", 0.3987, 0.1832, 0.9051], ["O", 0.5485, 0.8521, 0.8044], ["O", 0.2449, 0.221, 0.4926], ["Y", 0.588, 0.8873, 0.896], ["Y", 0.748, 0.7263, 0.8172], ["Y", 0.8102, 0.5211, 0.8924], ["O", 0.1155, 0.1039, 0.7145], ["Y", 0.8016, 0.8259, 0.5387], ["O", 0.2628, 0.548, 0.9469], ["Y", 0.4989, 0.7436, 0.5107], ["O", 0.9172, 0.8342, 0.7839], ["Y", 0.439, 0.947, 0.6198], ["O", 0.4407, 0.2542, 0.8397], ["O", 0.2344, 0.0594, 0.949], ["O", 0.6212, 0.1204, 0.4587], ["O", 0.5161, 0.544, 0.6398], ["O", 0.5234, 0.5329, 0.4914], ["O", 0.2507, 0.5499, 0.6746], ["O", 0.7147, 0.7103, 0.7444], ["O", 0.6094, 0.8599, 0.6602], ["O", 0.7741, 0.5573, 0.5784], ["O", 0.1027, 0.2004, 0.8283], ["O", 0.3906, 0.3811, 0.9853], ["Y", 0.4744, 0.0633, 0.8103], ["Y", 0.109, 0.461, 0.729], ["Y", 0.753, 0.0073, 0.6329], ["O", 0.5468, 0.7517, 0.9565], ["Y", 0.5785, 0.1045, 0.5376], ["O", 0.042, 0.3562, 0.672], ["Y", 0.516, 0.5889, 0.9117], ["O", 0.8831, 0.8722, 0.9807], ["Y", 0.2534, 0.9335, 0.5301], ["O", 0.8289, 0.6035, 0.6741], ["O", 0.6467, 0.1874, 0.7917], ["O", 0.7814, 0.2599, 0.4936], ["O", 0.5434, 0.3146, 0.5433], ["O", 0.492, 0.0406, 0.7352], ["O", 0.4964, 0.9419, 0.485], ["O", 0.7784, 0.505, 0.8141], ["Y", 0.1569, 0.5004, 0.8874], ["Y", 0.1163, 0.0221, 0.6481], ["O", 0.1976, 0.6949, 0.8617], ["O", 0.0478, 0.6495, 0.7382], ["Y", 0.9072, 0.1826, 0.5564], ["O", 0.9366, 0.476, 0.4845], ["O", 0.3616, 0.8837, 0.9806], ["O", 0.6618, 0.6732, 0.8789], ["O", 0.544, 0.216, 0.9574], ["Y", 0.0524, 0.5476, 0.5389], ["O", 0.9794, 0.4113, 0.8859], ["Y", 0.4325, 0.4794, 0.7084], ["O", 0.6974, 0.7276, 0.4824], ["Y", 0.9274, 0.2032, 0.7064], ["O", 0.7642, 0.3327, 0.6835], ["O", 0.4253, 0.7619, 0.8858], ["O", 0.704, 0.5465, 0.9567], ["Y", 0.1094, 0.0368, 0.7832], ["O", 0.8361, 0.8245, 0.6165], ["O", 0.397, 0.0477, 0.5566], ["Y", 0.8993, 0.7768, 0.7147], ["O", 0.8605, 0.881, 0.4617], ["O", 0.0934, 0.9503, 0.4409], ["O", 0.2937, 0.7745, 0.4832], ["O", 0.2529, 0.5214, 0.5589], ["O", 0.7633, 0.3118, 0.5836], ["O", 0.7692, 0.8933, 0.8612], ["Y", 0.9459, 0.3299, 0.8188], ["O", 0.3702, 0.0034, 0.8736], ["Y", 0.9164, 0.8488, 0.9051], ["Y", 0.061, 0.7058, 0.8093], ["O", 0.3066, 0.0585, 0.6543], ["O", 0.7642, 0.0251, 0.5559], ["O", 0.4077, 0.6739, 0.7431], ["O", 0.7741, 0.0665, 0.7009], ["O", 0.3492, 0.3267, 0.6034], ["O", 0.0707, 0.9521, 0.8837], ["O", 0.2353, 0.3024, 0.8922], ["O", 0.6721, 0.3747, 0.8874], ["Y", 0.7875, 0.0577, 0.8178], ["O", 0.5831, 0.1089, 0.6134], ["O", 0.0239, 0.356, 0.5726], ["O", 0.1259, 0.6087, 0.4589], ["O", 0.7157, 0.9983, 0.9499], ["O", 0.8502, 0.3733, 0.9856], ["O", 0.4778, 0.2846, 0.6856], ["Y", 0.5507, 0.3109, 0.6188], ["O", 0.9578, 0.1903, 0.9529], ["O", 0.5884, 0.4224, 0.7505], ["O", 0.3746, 0.379, 0.455], ["O", 0.1269, 0.4708, 0.8107], ["O", 0.1434, 0.9199, 0.5865], ["O", 0.3714, 0.7928, 0.5667], ["Y", 0.8763, 0.4364, 0.6269], ["Y", 0.2572, 0.8636, 0.9027], ["Y", 0.2648, 0.3086, 0.8135], ["O", 0.0494, 0.5692, 0.6109], ["Y", 0.5455, 0.8289, 0.7276], ["O", 0.6081, 0.0857, 0.8749], ["Y", 0.7708, 0.4942, 0.7345], ["Y", 0.6833, 0.6838, 0.6263], ["Y", 0.7291, 0.1936, 0.917], ["Y", 0.35, 0.356, 0.5344], ["Y", 0.0235, 0.7653, 0.6091]]}, "structure_after_r2scan": {"lattice_angstrom": [[10.88, 0.0, 0.0], [0.0, 10.88, 0.0], [0.0, 0.0, 30.851]], "sites_fractional": [["Si", 0.9586, 0.9967, 0.4582], ["Si", 0.2684, 0.2684, 0.4435], ["Si", 0.0091, 0.5184, 0.4398], ["Si", 0.2331, 0.7076, 0.4415], ["Si", 0.5278, 0.0092, 0.4397], ["Si", 0.7316, 0.2227, 0.4456], ["Si", 0.4842, 0.4805, 0.4433], ["Si", 0.7651, 0.7743, 0.4388], ["Si", 0.1225, 0.3722, 0.3991], ["Si", 0.3752, 0.121, 0.4007], ["Si", 0.1399, 0.8603, 0.3987], ["Si", 0.3796, 0.6158, 0.397], ["Si", 0.6312, 0.3728, 0.4016], ["Si", 0.8752, 0.1209, 0.4014], ["Si", 0.6297, 0.877, 0.393], ["Si", 0.8767, 0.6324, 0.3964], ["Si", 0.9985, 0.2472, 0.3548], ["Si", 0.2521, 0.9984, 0.3541], ["Si", 0.0016, 0.7546, 0.3525], ["Si", 0.2479, 0.4956, 0.3529], ["Si", 0.5007, 0.2496, 0.355], ["Si", 0.755, 0.0038, 0.3518], ["Si", 0.4986, 0.7488, 0.3528], ["Si", 0.7503, 0.5005, 0.3545], ["Si", 0.125, 0.125, 0.3086], ["Si", 0.375, 0.375, 0.3086], ["Si", 0.125, 0.625, 0.3086], ["Si", 0.375, 0.875, 0.3086], ["Si", 0.625, 0.125, 0.3086], ["Si", 0.875, 0.375, 0.3086], ["Si", 0.625, 0.625, 0.3086], ["Si", 0.875, 0.875, 0.3086], ["Si", 0.0, 0.0, 0.2645], ["Si", 0.25, 0.25, 0.2645], ["Si", 0.0, 0.5, 0.2645], ["Si", 0.25, 0.75, 0.2645], ["Si", 0.5, 0.0, 0.2645], ["Si", 0.75, 0.25, 0.2645], ["Si", 0.5, 0.5, 0.2645], ["Si", 0.75, 0.75, 0.2645], ["Si", 0.125, 0.375, 0.2204], ["Si", 0.375, 0.125, 0.2204], ["Si", 0.125, 0.875, 0.2204], ["Si", 0.375, 0.625, 0.2204], ["Si", 0.625, 0.375, 0.2204], ["Si", 0.875, 0.125, 0.2204], ["Si", 0.625, 0.875, 0.2204], ["Si", 0.875, 0.625, 0.2204], ["Si", 0.0, 0.25, 0.1763], ["Si", 0.25, 0.0, 0.1763], ["Si", 0.0, 0.75, 0.1763], ["Si", 0.25, 0.5, 0.1763], ["Si", 0.5, 0.25, 0.1763], ["Si", 0.75, 0.0, 0.1763], ["Si", 0.5, 0.75, 0.1763], ["Si", 0.75, 0.5, 0.1763], ["Si", 0.125, 0.125, 0.1322], ["Si", 0.375, 0.375, 0.1322], ["Si", 0.125, 0.625, 0.1322], ["Si", 0.375, 0.875, 0.1322], ["Si", 0.625, 0.125, 0.1322], ["Si", 0.875, 0.375, 0.1322], ["Si", 0.625, 0.625, 0.1322], ["Si", 0.875, 0.875, 0.1322], ["Si", 0.9998, 0.001, 0.0872], ["Si", 0.2438, 0.2529, 0.0858], ["Si", 0.0028, 0.4993, 0.0855], ["Si", 0.2474, 0.7521, 0.0865], ["Si", 0.5003, 0.0042, 0.0884], ["Si", 0.7467, 0.2484, 0.0888], ["Si", 0.4975, 0.505, 0.0882], ["Si", 0.7497, 0.7478, 0.0873], ["Si", 0.122, 0.3749, 0.0356], ["Si", 0.3749, 0.1286, 0.0437], ["Si", 0.1232, 0.8783, 0.041], ["Si", 0.3744, 0.6281, 0.0416], ["Si", 0.6245, 0.3791, 0.0462], ["Si", 0.865, 0.1198, 0.0437], ["Si", 0.6231, 0.8777, 0.0446], ["Si", 0.8786, 0.6274, 0.0418], ["Si", 0.9552, 0.2659, 0.9984], ["Si", 0.2669, 0.9928, 0.9976], ["Si", 0.9953, 0.7582, 0.9949], ["Si", 0.2816, 0.4826, 0.9943], ["Si", 0.4872, 0.2713, 0.0022], ["Si", 0.7708, 0.9653, 0.9976], ["Si", 0.4764, 0.7836, 0.0003], ["Si", 0.7588, 0.487, 0.0004], ["O", 0.3482, 0.7902, 0.6658], ["Y", 0.3457, 0.6338, 0.6175], ["O", 0.2833, 0.1075, 0.7831], ["O", 0.4318, 0.5147, 0.8461], ["O", 0.1906, 0.8249, 0.7803], ["Y", 0.3734, 0.6951, 0.82], ["O", 0.9305, 0.1052, 0.6263], ["Y", 0.0718, 0.152, 0.8975], ["O", 0.9783, 0.7283, 0.5429], ["O", 0.8646, 0.1637, 0.8673], ["Y", 0.7022, 0.4228, 0.5294], ["O", 0.923, 0.3717, 0.7505], ["O", 0.9118, 0.6856, 0.8657], ["O", 0.6205, 0.7711, 0.5647], ["Y", 0.6202, 0.1923, 0.7215], ["Y", 0.1612, 0.395, 0.6201], ["Y", 0.5786, 0.376, 0.8233], ["O", 0.0503, 0.8335, 0.6796], ["O", 0.9806, 0.0477, 0.5061], ["Y", 0.3149, 0.153, 0.7133], ["O", 0.9124, 0.1264, 0.7762], ["O", 0.2752, 0.3515, 0.7424], ["Y", 0.2134, 0.7375, 0.7144], ["Y", 0.3974, 0.172, 0.9048], ["O", 0.5361, 0.8447, 0.806], ["O", 0.2344, 0.2382, 0.4933], ["Y", 0.5749, 0.8798, 0.8951], ["Y", 0.733, 0.7266, 0.816], ["Y", 0.8016, 0.5205, 0.8906], ["O", 0.1038, 0.0952, 0.716], ["Y", 0.8013, 0.8267, 0.5384], ["O", 0.2638, 0.5432, 0.9464], ["Y", 0.4983, 0.7424, 0.5119], ["O", 0.9023, 0.8316, 0.7843], ["Y", 0.4219, 0.9438, 0.6219], ["O", 0.4316, 0.2414, 0.8394], ["O", 0.2304, 0.0495, 0.9496], ["O", 0.619, 0.1228, 0.4583], ["O", 0.5118, 0.5433, 0.6437], ["O", 0.5158, 0.5287, 0.4933], ["O", 0.2389, 0.5432, 0.6758], ["O", 0.6979, 0.7049, 0.7439], ["O", 0.6006, 0.8528, 0.6594], ["O", 0.7677, 0.5476, 0.5791], ["O", 0.0926, 0.1913, 0.8277], ["O", 0.3893, 0.377, 0.9838], ["Y", 0.4645, 0.0511, 0.8091], ["Y", 0.0988, 0.4499, 0.7294], ["Y", 0.7409, 0.0021, 0.6324], ["O", 0.549, 0.7496, 0.9565], ["Y", 0.566, 0.0947, 0.5386], ["O", 0.0349, 0.3437, 0.6716], ["Y", 0.5044, 0.5834, 0.914], ["O", 0.8814, 0.8658, 0.9825], ["Y", 0.2404, 0.9123, 0.5348], ["O", 0.8201, 0.597, 0.6744], ["O", 0.6357, 0.1757, 0.7916], ["O", 0.7802, 0.2608, 0.4937], ["O", 0.5357, 0.3012, 0.5426], ["O", 0.4814, 0.0294, 0.7331], ["O", 0.505, 0.9383, 0.4855], ["O", 0.7705, 0.4998, 0.8132], ["Y", 0.1535, 0.4902, 0.8872], ["Y", 0.101, 0.0135, 0.6485], ["O", 0.1928, 0.6856, 0.8609], ["O", 0.0343, 0.6391, 0.7403], ["Y", 0.8982, 0.1772, 0.5565], ["O", 0.9343, 0.4763, 0.4826], ["O", 0.363, 0.8779, 0.9813], ["O", 0.6492, 0.6652, 0.8775], ["O", 0.5391, 0.2091, 0.9577], ["Y", 0.0435, 0.54, 0.5389], ["O", 0.9718, 0.4114, 0.8855], ["Y", 0.4216, 0.4701, 0.7105], ["O", 0.6963, 0.7237, 0.482], ["Y", 0.9174, 0.1968, 0.7071], ["O", 0.7513, 0.328, 0.6844], ["O", 0.4138, 0.7513, 0.8876], ["O", 0.6991, 0.5371, 0.9558], ["Y", 0.0951, 0.0257, 0.7833], ["O", 0.8284, 0.8222, 0.6151], ["O", 0.3832, 0.0291, 0.5567], ["Y", 0.8851, 0.7662, 0.7164], ["O", 0.8586, 0.8798, 0.462], ["O", 0.0894, 0.94, 0.4414], ["O", 0.2949, 0.7692, 0.4841], ["O", 0.2405, 0.5225, 0.5608], ["O", 0.7494, 0.3015, 0.5853], ["O", 0.7566, 0.8891, 0.8611], ["Y", 0.9383, 0.3231, 0.8194], ["O", 0.3676, 0.9912, 0.8745], ["Y", 0.9038, 0.8508, 0.9055], ["Y", 0.0488, 0.6979, 0.8107], ["O", 0.2899, 0.0647, 0.6521], ["O", 0.7506, 0.021, 0.5556], ["O", 0.3936, 0.6625, 0.7465], ["O", 0.7622, 0.062, 0.6998], ["O", 0.3479, 0.3361, 0.6023], ["O", 0.0647, 0.9448, 0.8825], ["O", 0.23, 0.2931, 0.8917], ["O", 0.6665, 0.3664, 0.8868], ["Y", 0.7755, 0.0528, 0.8188], ["O", 0.5671, 0.1003, 0.6142], ["O", 0.0123, 0.3448, 0.5725], ["O", 0.1261, 0.6073, 0.4594], ["O", 0.7222, 0.9953, 0.9486], ["O", 0.8533, 0.3739, 0.9849], ["O", 0.4652, 0.2767, 0.6859], ["Y", 0.5404, 0.3026, 0.6198], ["O", 0.9617, 0.1886, 0.9537], ["O", 0.5782, 0.4128, 0.7516], ["O", 0.3755, 0.378, 0.4537], ["O", 0.1167, 0.461, 0.8112], ["O", 0.1394, 0.8967, 0.5929], ["O", 0.3694, 0.7797, 0.5699], ["Y", 0.8663, 0.4259, 0.6283], ["Y", 0.2473, 0.856, 0.9044], ["Y", 0.256, 0.2969, 0.8135], ["O", 0.0351, 0.5563, 0.6122], ["Y", 0.5274, 0.8208, 0.7257], ["O", 0.597, 0.0809, 0.8762], ["Y", 0.7578, 0.4877, 0.7349], ["Y", 0.6753, 0.6788, 0.626], ["Y", 0.7228, 0.1903, 0.9177], ["Y", 0.3488, 0.3678, 0.5327], ["Y", 0.01, 0.7495, 0.6124]]}, "definitions": "The barrier for holes is the channel's valence edge less the insulator's, and that for electrons is the insulator's conduction edge less the channel's. By our own rule, the glass's valence edge passes over one filled level for every 20 anions, which in oxides usually puts it 0.2 to 0.7 eV under the highest, and with nitrogen can put it further. Its conduction edge passes over up to as many empty levels that are spread over fewer than ten atoms.", "notes_on_the_results": {"caveats": ["Half or more of this design's stacks partly crystallised, so its mean barriers aren't those of a wholly amorphous insulator."]}, "run_times": ["r²SCAN and HSE06 on the channel's crystal in our DFT code (8 atoms): 26 s on 16 vCPUs (Intel Xeon).", "melt, quench and vibrations of the glass with PET-MAD, 6 runs (100 atoms): 794 to 1,457 s each on 4 vCPUs (AMD EPYC, Intel Xeon).", "r²SCAN relaxation of the glass in our DFT code, 6 runs (100 atoms): 71 to 793 s each on 16 vCPUs (AMD EPYC, Intel Xeon).", "levels of the glass in our DFT code, once with HSE06 and twice with dielectric-dependent PBE0, 6 runs (100 atoms): 268 to 374 s each on 16 vCPUs (AMD EPYC, Intel Xeon).", "melt and quench of the insulator on the channel with PET-MAD, 10 runs (214 atoms): 526 to 1,783 s each on 16 vCPUs (AMD EPYC, Intel Xeon).", "r²SCAN dynamics of the stack in our DFT code, 390 runs (214 atoms): 381 to 2,705 s each on 16 vCPUs (AMD EPYC, Intel Xeon).", "r²SCAN relaxation of the stack in our DFT code, 20 runs (214 atoms): 92 to 303 s each on 16 vCPUs (AMD EPYC, Intel Xeon)."]}